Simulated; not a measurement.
{"formula": "SrLaMnNbO6", "space_group": "Pc", "property": "refractive index and optical absorption", "method": {"name": "r²SCAN+U by independent particles, moved to HSE06's gap, without excitons, local fields, phonons or spin–orbit coupling", "program": "dft", "known_error": "We have no test on magnets, and in our tests on 54 other crystals with direct gaps over 1.2 eV, it missed the refractive index measured below the gap by 3% on average."}, "notes": ["In a magnet one shift for all transitions is crude, and those within an ion's own shell, which colour many such crystals, are missing. r²SCAN+U misplaces the f levels of La, so the transitions from or to them are unreliable.", "The onsets share the error of HSE06's gap. In our tests on 44 magnetic insulators of 3d metals, HSE06 missed the measured gap, mostly an edge of absorption, by 0.7 eV on average, and was usually too wide.", "The remaining notes are on the crystal's structure and ground state.", "In our tests on oxides of divalent Mn or Ni, the gap in r²SCAN with a U was mostly too narrow, by up to 1.8 eV.", "r²SCAN+U can choose the wrong magnetic order, or give one to a crystal that really has none."], "structure": {"cell": {"a": 5.677, "b": 5.791, "c": 9.856, "beta": 125.14}, "sites": [["Sr", "2a", 0, 0.213, 0], ["La", "2a", 0.4795, 0.298, 0.4974], ["Mn", "2a", 0.2411, 0.2454, 0.7497], ["Nb", "2a", 0.7423, 0.2465, 0.2502], ["O", "2a", 0.0763, 0.0562, 0.2983], ["O", "2a", 0.4302, 0.4509, 0.2134], ["O", "2a", 0.5091, 0.0391, 0.7026], ["O", "2a", 0.5792, 0.2791, 0.0122], ["O", "2a", 0.8869, 0.2251, 0.4903], ["O", "2a", 0.994, 0.4798, 0.7977]], "relaxed_in": "r²SCAN+U (U = 1.7 eV on Mn)", "starting_structure": "a calculated one from the Materials Project"}, "values": {"refractive_index_at_long_wavelengths": 2.12, "electronic_permittivity": 4.51, "refractive_index_at_589_nm": 2.19, "refractive_index_at_589_nm_by_polarisation": {"at 12° from c": 2.18, "at 3° from b": 2.19, "at 23° from a": 2.2}, "birefringence_at_long_wavelengths": 0.02, "birefringence_at_589_nm": 0.021, "abbe_number": 22, "onset_of_direct_absorption_at_1_per_μm_eV": 3.53, "onset_above_band_gap_eV": 0.11, "onset_of_direct_absorption_at_10_per_μm_eV": 3.77, "direct_absorption_at_589_nm_per_μm": 0, "efficiency_of_an_ideal_solar_cell_0.5_μm_thick_by_direct_absorption_percent": 1.2}, "ground_state": {"method": "r²SCAN+U", "program": "dft", "energy_above_hull_meV_per_atom": 0, "magnetic_order": "antiferromagnetic"}, "notes_on_the_results": {"notes": ["Every transition is moved up by 0.98 eV, which makes the least direct gap 3.44 eV, as in HSE06. That is also its band gap, to within 0.02 eV.", "The transition across r²SCAN+U's least direct gap is weak: its Kane energy 2|p|²/m is 0.02 eV, as a mean over polarisations. The first transition at that point whose mean Kane energy is 1 eV or more lies 2.12 eV higher.", "The polarisations' onsets lie close together: their spread, from where one reaches 1 per μm to where all do, is 0.07 eV.", "Up to 10 eV, the mean ε₂, smoothed, has peaks of 2.0 at 4.0 eV and 5.9 at 6.3 eV."]}, "run_times": {"this_property": ["HSE06 single point with band energies (40 atoms, 16 k-points, bands at 3 k-points, spin-polarised): 2.2 min on 32 vCPUs (AMD EPYC).", "r²SCAN+U single point with independent-particle optics (40 atoms, 96 k-points, 223 empty bands, spin-polarised): 24 min on one H100 GPU.", "r²SCAN+U single point with independent-particle optics (40 atoms, 96 k-points, 1 k-point for the optics, 164 empty bands, spin-polarised): 6.3 min on 16 vCPUs (AMD EPYC).", "Together these used 2.9 vCPU-hours and 24 min of an H100."]}}